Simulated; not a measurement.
{"stack_from_the_bottom_up": "NiSi(010) | 7 atomic planes of N-terminated TiN(111) | Mo(110)", "subject": "The electrical resistance and the adhesion of a thin crystalline layer between two conductors, as at the floor of a via in a chip's wiring.", "series": ["NiSi(010) | 7 atomic planes of N-terminated TiN(111) | another conductor (what changes is that conductor, and with it the match of the lattices)", "Mo(110) | 7 atomic planes of N-terminated TiN(111) | another conductor (what changes is that conductor, and with it the match of the lattices)"], "method": {"structure": "Plane-wave PAW r²SCAN in our DFT code, at 0 K, with a smooth cutoff centred on 510 eV and no spin–orbit coupling. The slab has 372 atoms and 143 Å², with vacuum beyond it and a dipole correction. Its crystals share one plane lattice, at which each bulk was relaxed along the normal. Each lead's outer planes keep that bulk's spacing, and the upper ones move as one block. The rest was relaxed with 6 k-points in the plane and 0.2 eV of Gaussian smearing, without spin.", "search": "The learned potentials PET-MAD-XS and PET-MAD proposed forms, in 945 relaxations and short anneals. Those varied each crystal's translation and twin, and the number of each lead's atoms at its face (by whole formula units), which come from or go to its bulk. The first, independent searches ended 0.00 and 0.01 J/m² over PET-MAD's lowest, and others went on from their forms, so a lower one may well exist. r²SCAN relaxed 7 forms, and the lowest that kept both leads' crystals whole is given, whose start PET-MAD had put 0.01 J/m² over its own. The faces, their terminations and orientation, and the repeat were chosen, and not searched. The interfaces were kept sharp, so mixing and reaction weren't tried.", "resistance": "Landauer transmission at zero bias between two semi-infinite perfect crystals, from plane-wave PAW DFT in our DFT code, in r²SCAN, PBEsol and LAK (the meta-GGA of Lebeda, Aschebrock and Kümmel), all on one structure. The junction's potential comes from a slab of 592 atoms, with about 15 Å or more of each crystal, k-points that span 38 Å or more, a Gaussian smearing of 0.1 eV and no search for lower electronic states. Each crystal's potential comes from a bulk run of its own. The plane waves fade out smoothly around 510 eV in r²SCAN, 480 eV in PBEsol and 570 eV in LAK. The conductance per area, G, is averaged over the electrons' energies at 300 K, with the atoms at rest, and is summed over 38 inequivalent k-points in r²SCAN, on a fixed mesh of 12×6. With G₁ and G₂ the perfect crystals' ballistic conductances, the specific resistance is 1/G − (1/G₁ + 1/G₂)/2, a formula that takes the arriving electrons' directions to be randomised. 1 fΩ m² is 10⁻¹⁵ Ω m².", "adhesion": "The work of adhesion parts two materials. A bare lead is left with a perfect, pure face, for which any atoms come from or go to its bulk, and a film stays on its other side. Each half keeps the stack's plane lattice, and was shaken and relaxed by r²SCAN, with no search for reconstructions. The energies are single points with 12 k-points and 0.15 eV of smearing, extrapolated to none, each with a search for lower electronic states, which tries other magnetic orders in r²SCAN only. PBEsol and RPBE use r²SCAN's structures, scaled evenly to their own mean volume of the two leads."}, "checks_and_errors": {"resistance": "This method missed its lab check. On sharp joins of 27 pairs of elemental metals, the main method differed from the resistances measured in cold, mostly sputtered multilayers by a factor of 1.8 on average, with 16 too high, and several off by over threefold. A magnet counted by a quarter of the sum of its two spins' resistances. Without the 4 pairs that mix most in those samples the mean factor was 1.6. Where two pairs' measurements differ by over 75%, it ordered them rightly 83% of the time. Through a layer of h-BN it was many orders of magnitude under the one measurement, whose transferred sheet may not have been in clean contact. We found no usable measurement for a conducting liner, a residue or a compound's join. As a second code, SIESTA with TBtrans repeated 88 of our smaller junctions in PBEsol, on the same structures and by the same formula. Of those, 53 had a liner or residue, and 81 were drawn at random. It gave no result on 2 more. It hadn't finished 2 more. Our DFT code's whole resistance differed from SIESTA's by a median 1.9%, and by at most 17%.", "adhesion": "Works of adhesion missed our lab check, on 12 similar pairs, nearly all with Cu. Clean cells at 0 K differed from the measurements, most of which were made hot, by 99% of their size on average (10 too high).", "our_tests_of_these_stacks": "In 12 stacks, longer leads with refined k-points moved the resistance by under 4%, but by 9% through graphene. In eight, denser k-points moved the work by under 1%. Relaxing 4 Å more of each lead moved the work by up to 3%, and the resistance by up to 4% in six joins and by 5, 9 and 21% through three crystalline films. In 11 such stacks drawn at random, a search of twice the effort from another seed found a form over 0.01 J/m² lower once, by 0.08 J/m². The match matters more: Mo(001) | TiN(001) | Mo(001) had about three times the resistance and twice the adhesion with Mo[100] along TiN[110], atom for atom, as with their cube axes aligned, at 8:9 cells. ", "limits": "The film has no vacancies or grain boundaries, and its atoms are at rest, so it lacks a real film's own resistivity, and its resistance needn't rise with its thickness. A real liner is often amorphous, off its formula or oxidised. A small repeat has no widely spaced misfit dislocations, and fixes the crystals' orientation and strain."}, "layers_in_r²SCAN": {"lower NiSi": {"crystal": "MnP type", "axes_of_its_indices_A": [5.1, 3.3, 5.6], "surface_cells": 5, "principal_strains_in_the_plane_percent": [2.3, -1.5], "strain_along_the_normal_percent": -0.4}, "TiN": {"crystal": "rock salt", "surface_cells": 19, "principal_strains_in_the_plane_percent": [0.3, -3.0], "height_from_its_lowest_atom_to_its_highest_A": 7.7, "mean_and_largest_distance_of_an_atom_from_its_crystal's_site_A": [0.08, 0.36], "least_angle_between_its_closest_rows_of_metal_or_Si_atoms_and_those_of_the_crystal_below_deg": 0}, "upper Mo": {"crystal": "bcc", "surface_cells": 20, "principal_strains_in_the_plane_percent": [2.6, -0.4], "strain_along_the_normal_percent": -1.1, "least_angle_between_its_closest_rows_of_metal_or_Si_atoms_and_those_of_the_crystal_below_deg": 0}, "atoms_added_to_the_lower_and_the_upper_lead's_perfect_face": [0, -1]}, "resistance": {"by_method": {"r²SCAN": {"specific_resistance_fOhm_m2": 4.73, "conductance_per_fOhm_m2": 0.1652, "perfect_crystal's_ballistic_conductance_per_fOhm_m2": {"lower NiSi": 0.565, "upper Mo": 1.13}, "percent_of_channels_reflected": {"lower NiSi": 70.8, "upper Mo": 85.4}, "percent_that_must_reflect_for_want_of_a_channel_at_the_same_wavevector_of_this_cell": {"lower NiSi": 0.0, "upper Mo": 50.0}, "change_in_the_resistance_on_every_other_k_point_percent": 2.2}, "PBEsol": {"specific_resistance_fOhm_m2": 4.33, "conductance_per_fOhm_m2": 0.1777, "perfect_crystal's_ballistic_conductance_per_fOhm_m2": {"lower NiSi": 0.574, "upper Mo": 1.17}, "percent_of_channels_reflected": {"lower NiSi": 69.0, "upper Mo": 84.8}, "percent_that_must_reflect_for_want_of_a_channel_at_the_same_wavevector_of_this_cell": {"lower NiSi": 0.0, "upper Mo": 51.0}, "change_in_the_resistance_on_every_other_k_point_percent": 2.1}, "LAK": {"specific_resistance_fOhm_m2": 4.97, "conductance_per_fOhm_m2": 0.1582, "perfect_crystal's_ballistic_conductance_per_fOhm_m2": {"lower NiSi": 0.561, "upper Mo": 1.09}, "percent_of_channels_reflected": {"lower NiSi": 71.8, "upper Mo": 85.4}, "percent_that_must_reflect_for_want_of_a_channel_at_the_same_wavevector_of_this_cell": {"lower NiSi": 0.0, "upper Mo": 48.0}, "change_in_the_resistance_on_every_other_k_point_percent": 1.8}}, "range_across_methods_as_percent_of_their_mean": 13.7, "what_it_adds_to_a_via_of_10_by_10_nm_in_r²SCAN_ohm": 47.3}, "adhesion": {"lower NiSi | TiN": {"work_of_adhesion_J_m2": {"r²SCAN": 2.55, "PBEsol": 3.04, "RPBE": 1.79}, "work_functions_of_the_parted_faces_in_r²SCAN_eV": {"lower half": 4.83, "upper half": 7.08}}, "TiN | upper Mo": {"work_of_adhesion_J_m2": {"r²SCAN": 4.8, "PBEsol": 5.76, "RPBE": 3.97}, "work_functions_of_the_parted_faces_in_r²SCAN_eV": {"lower half": 7.04, "upper half": 4.45}}}, "other_low_forms": [{"r²SCAN_energy_over_the_given_form_J_m2": 0.009, "atoms_added_to_the_lower_and_the_upper_lead's_perfect_face": [2, -1], "r²SCAN_specific_resistance_fOhm_m2": 4.59}], "with_copper_for_comparison": {"Cu(111) | 7 atomic planes of N-terminated TiN(111) | Cu(111)": {"specific_resistance_fOhm_m2": {"r²SCAN": 2.62, "PBEsol": 2.2, "LAK": 2.89}, "work_of_adhesion_J_m2": {"r²SCAN": 1.85, "PBEsol": 2.19, "RPBE": 0.94}}}, "bonds_and_charges_in_r²SCAN": {"lower NiSi | TiN": {"spacing_of_the_two_first_layers_A": 1.5, "their_ranges_of_heights_A": [0.76, 0.52], "pairs_of_the_two_materials": {"Si-N": {"shortest_A": 1.73, "within_2.18_A": {"per_nm2": 11.2, "mean_A": 1.8}}, "Si-Ti": {"shortest_A": 2.66, "within_3.07_A": {"per_nm2": 7.0, "mean_A": 2.83}}, "Ni-N": {"shortest_A": 1.89, "within_2.41_A": {"per_nm2": 9.1, "mean_A": 2.03}}, "Ni-Ti": {"shortest_A": 2.7, "within_3.3_A": {"per_nm2": 10.5, "mean_A": 3.0}}}, "atoms_at_the_interface": {"lower NiSi": {"Si": {"atoms": 10, "mean_bader_charge_e": 1.54}, "Ni": {"atoms": 9, "mean_bader_charge_e": -0.12}}, "TiN": {"N": {"atoms": 19, "mean_bader_charge_e": -1.79}}}}, "TiN | upper Mo": {"spacing_of_the_two_first_layers_A": 1.28, "their_ranges_of_heights_A": [0.06, 0.06], "pairs_of_the_two_materials": {"N-Mo": {"shortest_A": 2.07, "within_2.59_A": {"per_nm2": 39.8, "mean_A": 2.13}}, "Ti-Mo": {"shortest_A": 2.94, "within_3.48_A": {"per_nm2": 39.8, "mean_A": 3.05}}}, "atoms_at_the_interface": {"TiN": {"N": {"atoms": 19, "mean_bader_charge_e": -1.65}}, "upper Mo": {"Mo": {"atoms": 19, "mean_bader_charge_e": 0.74}}}}, "the leads' deeper relaxed planes": {"lower NiSi": {"Ni": {"atoms": 31, "mean_bader_charge_e": -0.53}, "Si": {"atoms": 30, "mean_bader_charge_e": 0.55}}, "upper Mo": {"Mo": {"atoms": 40, "mean_bader_charge_e": 0.02}}}, "net_bader_charge_e_per_nm2": {"lower NiSi": 10.1, "TiN": -20.2, "upper Mo": 10.1}}, "structure": {"about": "The relaxed slab. Its first 60 atoms and its next 40 are perfect crystal, which the lower and the upper lead continue.", "cell_A": [[7.7318, 0.0, 0.0], [-2.1425, 18.5441, 0.0], [0.0, 0.0, 43.0]], "atoms_A": [["Si", 5.834, 3.857, 9.831], ["Si", 2.312, 7.566, 9.831], ["Si", -1.209, 11.274, 9.831], ["Si", 3.002, 14.983, 9.831], ["Si", 1.623, 0.148, 9.831], ["Si", 6.17, 0.769, 9.831], ["Si", 2.649, 4.478, 9.831], ["Si", -0.872, 8.186, 9.831], ["Si", 3.338, 11.895, 9.831], ["Si", -0.183, 15.604, 9.831], ["Ni", 2.67, 2.242, 9.831], ["Ni", 6.88, 5.951, 9.831], ["Ni", 3.359, 9.66, 9.831], ["Ni", -0.162, 13.368, 9.831], ["Ni", 4.048, 17.077, 9.831], ["Ni", 1.771, 18.489, 9.831], ["Ni", 0.392, 3.653, 9.831], ["Ni", 4.602, 7.362, 9.831], ["Ni", 1.081, 11.071, 9.831], ["Ni", 5.292, 14.78, 9.831], ["Si", 4.235, 1.482, 8.166], ["Si", 0.714, 5.191, 8.166], ["Si", 4.925, 8.899, 8.166], ["Si", 1.404, 12.608, 8.166], ["Si", 5.614, 16.317, 8.166], ["Si", 2.43, 16.938, 8.166], ["Si", 1.051, 2.103, 8.166], ["Si", 5.261, 5.812, 8.166], ["Si", 1.74, 9.52, 8.166], ["Si", 5.951, 13.229, 8.166], ["Ni", 6.493, 2.306, 8.166], ["Ni", 2.971, 6.015, 8.166], ["Ni", -0.55, 9.724, 8.166], ["Ni", 3.661, 13.432, 8.166], ["Ni", 0.14, 17.141, 8.166], ["Ni", 0.004, 0.009, 8.166], ["Ni", 4.215, 3.718, 8.166], ["Ni", 0.694, 7.426, 8.166], ["Ni", 4.904, 11.135, 8.166], ["Ni", 1.383, 14.844, 8.166], ["Si", 5.834, 3.857, 6.5], ["Si", 2.312, 7.566, 6.5], ["Si", -1.209, 11.274, 6.5], ["Si", 3.002, 14.983, 6.5], ["Si", 1.623, 0.148, 6.5], ["Si", 6.17, 0.769, 6.5], ["Si", 2.649, 4.478, 6.5], ["Si", -0.872, 8.186, 6.5], ["Si", 3.338, 11.895, 6.5], ["Si", -0.183, 15.604, 6.5], ["Ni", 2.67, 2.242, 6.5], ["Ni", 6.88, 5.951, 6.5], ["Ni", 3.359, 9.66, 6.5], ["Ni", -0.162, 13.368, 6.5], ["Ni", 4.048, 17.077, 6.5], ["Ni", 1.771, 18.489, 6.5], ["Ni", 0.392, 3.653, 6.5], ["Ni", 4.602, 7.362, 6.5], ["Ni", 1.081, 11.071, 6.5], ["Ni", 5.292, 14.78, 6.5], ["Mo", 3.298, 17.296, 33.352], ["Mo", -1.835, 18.223, 33.352], ["Mo", 2.906, 0.606, 33.352], ["Mo", 5.505, 1.533, 33.352], ["Mo", 0.373, 2.46, 33.352], ["Mo", 2.972, 3.388, 33.352], ["Mo", 5.571, 4.315, 33.352], ["Mo", 0.438, 5.242, 33.352], ["Mo", 3.037, 6.169, 33.352], ["Mo", 5.636, 7.097, 33.352], ["Mo", 0.503, 8.024, 33.352], ["Mo", 3.102, 8.951, 33.352], ["Mo", 5.701, 9.878, 33.352], ["Mo", 0.568, 10.805, 33.352], ["Mo", 3.167, 11.733, 33.352], ["Mo", 5.766, 12.66, 33.352], ["Mo", 0.634, 13.587, 33.352], ["Mo", 3.232, 14.514, 33.352], ["Mo", 5.831, 15.441, 33.352], ["Mo", 0.699, 16.369, 33.352], ["Mo", 2.031, 18.223, 35.556], ["Mo", 6.772, 0.606, 35.556], ["Mo", 1.64, 1.533, 35.556], ["Mo", 4.239, 2.46, 35.556], ["Mo", 6.838, 3.388, 35.556], ["Mo", 1.705, 4.315, 35.556], ["Mo", 4.304, 5.242, 35.556], ["Mo", 6.903, 6.169, 35.556], ["Mo", 1.77, 7.097, 35.556], ["Mo", 4.369, 8.024, 35.556], ["Mo", -0.764, 8.951, 35.556], ["Mo", 1.835, 9.878, 35.556], ["Mo", 4.434, 10.805, 35.556], ["Mo", -0.699, 11.733, 35.556], ["Mo", 1.9, 12.66, 35.556], ["Mo", 4.499, 13.587, 35.556], ["Mo", -0.633, 14.514, 35.556], ["Mo", 1.966, 15.441, 35.556], ["Mo", 4.565, 16.369, 35.556], ["Mo", -0.568, 17.296, 35.556], ["Si", 5.785, 4.146, 16.403], ["Si", 2.297, 7.649, 16.663], ["Si", -1.06, 11.07, 16.464], ["Si", 2.714, 14.74, 16.495], ["Si", -0.759, 18.12, 16.996], ["Si", 6.723, 1.452, 17.058], ["Si", 2.634, 3.613, 16.299], ["Si", -0.374, 8.187, 16.708], ["Si", 3.617, 11.896, 16.473], ["Si", -0.447, 15.513, 16.326], ["Ni", 2.338, 0.763, 15.278], ["Ni", -0.614, 5.952, 16.347], ["Ni", 3.473, 9.612, 16.298], ["Ni", -0.27, 13.275, 16.353], ["Ni", 3.799, 16.734, 16.791], ["Ni", 4.16, 0.127, 16.786], ["Ni", 0.367, 3.637, 16.381], ["Ni", 4.599, 7.277, 16.501], ["Ni", 1.318, 11.132, 16.369], ["Ni", 5.105, 14.699, 16.312], ["Si", 4.367, 1.477, 14.941], ["Si", 0.809, 5.151, 14.791], ["Si", 5.001, 8.778, 14.846], ["Si", 1.378, 12.653, 14.798], ["Si", 5.348, 16.367, 14.885], ["Si", 2.33, 17.059, 15.046], ["Si", 0.912, 2.276, 14.751], ["Si", 5.328, 5.919, 14.805], ["Si", 1.813, 9.512, 14.803], ["Si", 5.881, 13.161, 14.794], ["Ni", 6.422, 2.317, 14.979], ["Ni", 2.996, 6.004, 14.843], ["Ni", -0.489, 9.584, 14.917], ["Ni", 3.582, 13.433, 14.804], ["Ni", -0.031, 17.069, 14.772], ["Ni", 0.001, 0.069, 14.697], ["Ni", 4.274, 3.758, 14.801], ["Ni", 0.814, 7.394, 14.845], ["Ni", 4.997, 11.05, 14.831], ["Ni", 1.252, 14.91, 14.822], ["Si", 5.862, 3.882, 13.152], ["Si", 2.367, 7.541, 13.166], ["Si", -1.182, 11.224, 13.173], ["Si", 2.921, 15.035, 13.193], ["Si", 1.625, 0.141, 13.113], ["Si", 6.137, 0.813, 13.209], ["Si", 2.704, 4.494, 13.163], ["Si", -0.82, 8.179, 13.166], ["Si", 3.354, 11.878, 13.174], ["Si", -0.293, 15.584, 13.12], ["Ni", 2.688, 2.252, 13.172], ["Ni", 6.937, 5.951, 13.108], ["Ni", 3.412, 9.639, 13.146], ["Ni", -0.187, 13.356, 13.134], ["Ni", 3.97, 17.106, 13.196], ["Ni", 1.768, 18.481, 13.193], ["Ni", 0.401, 3.681, 13.057], ["Ni", 4.649, 7.346, 13.08], ["Ni", 1.091, 11.047, 13.149], ["Ni", 5.207, 14.783, 13.174], ["Si", 4.228, 1.474, 11.513], ["Si", 0.756, 5.225, 11.448], ["Si", 4.963, 8.912, 11.474], ["Si", 1.405, 12.606, 11.501], ["Si", 5.556, 16.322, 11.511], ["Si", 2.404, 16.951, 11.505], ["Si", 1.063, 2.088, 11.497], ["Si", 5.279, 5.791, 11.473], ["Si", 1.765, 9.516, 11.502], ["Si", 5.924, 13.233, 11.503], ["Ni", 6.477, 2.309, 11.486], ["Ni", 2.987, 6.017, 11.478], ["Ni", -0.532, 9.724, 11.48], ["Ni", 3.632, 13.439, 11.505], ["Ni", 0.112, 17.136, 11.496], ["Ni", 7.707, 0.025, 11.511], ["Ni", 4.224, 3.711, 11.495], ["Ni", 0.714, 7.442, 11.495], ["Ni", 4.91, 11.138, 11.498], ["Ni", 1.363, 14.85, 11.497], ["N", 2.066, 14.365, 18.073], ["N", 4.762, 15.346, 18.116], ["N", -0.376, 16.498, 17.826], ["N", 2.506, 17.275, 18.146], ["N", 5.322, 18.451, 17.707], ["N", 2.35, 0.601, 18.069], ["N", 5.222, 1.546, 18.003], ["N", 0.008, 2.557, 18.056], ["N", 2.837, 3.569, 18.015], ["N", 5.478, 4.489, 18.074], ["N", 0.453, 5.562, 18.043], ["N", 3.195, 6.642, 17.925], ["N", 6.082, 7.62, 17.895], ["N", 1.011, 8.385, 17.887], ["N", 3.715, 9.506, 18.176], ["N", 6.442, 10.518, 18.105], ["N", 1.48, 11.432, 18.225], ["N", 4.165, 12.366, 18.07], ["N", -0.754, 13.406, 18.202], ["Ti", 0.351, 14.657, 19.185], ["Ti", 3.093, 15.687, 19.209], ["Ti", 5.799, 16.583, 19.267], ["Ti", 0.899, 17.585, 19.198], ["Ti", 5.695, 0.017, 19.253], ["Ti", 0.737, 1.046, 19.303], ["Ti", 3.454, 1.958, 19.08], ["Ti", 6.114, 2.994, 19.283], ["Ti", 1.072, 3.973, 19.017], ["Ti", 3.832, 4.975, 19.071], ["Ti", 6.594, 5.905, 19.106], ["Ti", 1.558, 6.82, 19.191], ["Ti", 4.34, 7.917, 19.109], ["Ti", -0.692, 8.855, 19.266], ["Ti", 2.055, 9.833, 19.119], ["Ti", 4.785, 10.783, 19.201], ["Ti", -0.175, 11.808, 19.179], ["Ti", 2.537, 12.737, 19.234], ["Ti", 5.299, 13.732, 19.095], ["N", 0.883, 13.09, 20.47], ["N", 3.642, 14.035, 20.473], ["N", -1.351, 15.026, 20.441], ["N", 1.394, 15.975, 20.457], ["N", 4.166, 16.956, 20.472], ["N", -0.836, 17.928, 20.442], ["N", 4.047, 0.374, 20.414], ["N", 6.784, 1.333, 20.461], ["N", 1.785, 2.334, 20.393], ["N", 4.46, 3.296, 20.393], ["N", 7.212, 4.272, 20.404], ["N", 2.199, 5.227, 20.357], ["N", 4.917, 6.235, 20.355], ["N", -0.078, 7.202, 20.409], ["N", 2.652, 8.173, 20.414], ["N", 5.393, 9.165, 20.437], ["N", 0.388, 10.131, 20.456], ["N", 3.124, 11.106, 20.471], ["N", 5.857, 12.096, 20.473], ["Ti", -0.792, 13.417, 21.67], ["Ti", 1.949, 14.381, 21.713], ["Ti", 4.711, 15.335, 21.691], ["Ti", -0.275, 16.345, 21.69], ["Ti", 2.486, 17.298, 21.66], ["Ti", 5.229, 18.273, 21.696], ["Ti", 2.382, 0.693, 21.657], ["Ti", 5.119, 1.665, 21.671], ["Ti", 0.115, 2.652, 21.665], ["Ti", 2.83, 3.633, 21.588], ["Ti", 5.539, 4.619, 21.631], ["Ti", 0.541, 5.583, 21.605], ["Ti", 3.276, 6.556, 21.636], ["Ti", 5.989, 7.525, 21.623], ["Ti", 0.993, 8.508, 21.674], ["Ti", 3.726, 9.48, 21.658], ["Ti", 6.454, 10.464, 21.696], ["Ti", 1.449, 11.428, 21.687], ["Ti", 4.199, 12.423, 21.722], ["N", -0.232, 11.777, 22.939], ["N", 2.515, 12.75, 22.945], ["N", 5.266, 13.723, 22.953], ["N", 0.287, 14.713, 22.947], ["N", 3.052, 15.68, 22.955], ["N", -1.927, 16.659, 22.94], ["N", 0.831, 17.631, 22.935], ["N", 5.709, 0.068, 22.931], ["N", 0.728, 1.047, 22.91], ["N", 3.45, 2.026, 22.893], ["N", 6.18, 2.997, 22.89], ["N", 1.177, 3.972, 22.888], ["N", 3.89, 4.93, 22.874], ["N", 6.611, 5.904, 22.887], ["N", 1.605, 6.868, 22.883], ["N", 4.325, 7.842, 22.892], ["N", -0.685, 8.818, 22.9], ["N", 2.043, 9.805, 22.911], ["N", 4.772, 10.782, 22.928], ["Ti", 5.819, 12.086, 24.138], ["Ti", 0.843, 13.063, 24.136], ["Ti", 3.589, 14.042, 24.168], ["Ti", -1.384, 15.025, 24.131], ["Ti", 1.374, 16.011, 24.142], ["Ti", 4.14, 17.002, 24.124], ["Ti", -0.841, 17.986, 24.123], ["Ti", 4.051, 0.411, 24.11], ["Ti", 6.8, 1.389, 24.113], ["Ti", 1.801, 2.35, 24.096], ["Ti", 4.522, 3.33, 24.082], ["Ti", -0.488, 4.282, 24.09], ["Ti", 2.237, 5.257, 24.075], ["Ti", 4.947, 6.232, 24.084], ["Ti", -0.06, 7.2, 24.081], ["Ti", 2.649, 8.18, 24.085], ["Ti", 5.373, 9.147, 24.088], ["Ti", 0.363, 10.126, 24.116], ["Ti", 3.083, 11.103, 24.114], ["N", 6.381, 10.443, 25.377], ["N", 1.365, 11.423, 25.397], ["N", 4.099, 12.4, 25.399], ["N", -0.878, 13.393, 25.405], ["N", 1.888, 14.399, 25.395], ["N", 4.684, 15.398, 25.385], ["N", -0.274, 16.379, 25.369], ["N", 2.5, 17.357, 25.361], ["N", 5.265, 18.331, 25.36], ["N", 2.435, 0.764, 25.354], ["N", 5.177, 1.735, 25.348], ["N", 0.186, 2.701, 25.352], ["N", 2.906, 3.666, 25.348], ["N", 5.62, 4.635, 25.346], ["N", 0.597, 5.599, 25.348], ["N", 3.3, 6.569, 25.343], ["N", 6.003, 7.536, 25.352], ["N", 0.97, 8.503, 25.358], ["N", 3.673, 9.473, 25.369], ["Mo", 0.201, 14.665, 26.636], ["Mo", 3.018, 15.65, 26.628], ["Mo", -1.911, 16.647, 26.638], ["Mo", 0.864, 17.64, 26.627], ["Mo", 5.768, 0.081, 26.624], ["Mo", 0.802, 1.061, 26.623], ["Mo", 3.549, 2.042, 26.63], ["Mo", 6.285, 3.023, 26.628], ["Mo", 1.275, 3.994, 26.639], ["Mo", 3.982, 4.969, 26.636], ["Mo", 6.68, 5.934, 26.644], ["Mo", 1.644, 6.898, 26.644], ["Mo", 4.33, 7.86, 26.654], ["Mo", -0.711, 8.829, 26.661], ["Mo", 1.972, 9.787, 26.672], ["Mo", 4.672, 10.765, 26.669], ["Mo", -0.359, 11.733, 26.681], ["Mo", 2.378, 12.721, 26.656], ["Mo", 5.137, 13.695, 26.644], ["Mo", 5.849, 15.425, 28.989], ["Mo", 0.659, 16.369, 28.961], ["Mo", 3.219, 17.308, 28.948], ["Mo", -1.942, 18.247, 28.956], ["Mo", 2.785, 0.633, 28.964], ["Mo", 5.377, 1.554, 28.965], ["Mo", 0.245, 2.472, 28.962], ["Mo", 2.85, 3.385, 28.949], ["Mo", 5.463, 4.298, 28.936], ["Mo", 0.352, 5.219, 28.924], ["Mo", 2.981, 6.141, 28.916], ["Mo", 5.615, 7.072, 28.912], ["Mo", 0.519, 7.999, 28.91], ["Mo", 3.157, 8.932, 28.911], ["Mo", 5.789, 9.862, 28.915], ["Mo", 0.686, 10.792, 28.922], ["Mo", 3.299, 11.721, 28.934], ["Mo", 5.898, 12.647, 28.951], ["Mo", 0.746, 13.568, 28.973], ["Mo", 3.303, 14.494, 28.991], ["Mo", 4.549, 16.366, 31.162], ["Mo", -0.593, 17.296, 31.159], ["Mo", 1.999, 18.224, 31.152], ["Mo", 6.738, 0.612, 31.149], ["Mo", 1.605, 1.544, 31.15], ["Mo", 4.205, 2.475, 31.15], ["Mo", 6.807, 3.403, 31.148], ["Mo", 1.679, 4.328, 31.144], ["Mo", 4.287, 5.252, 31.14], ["Mo", 6.896, 6.175, 31.136], ["Mo", 1.778, 7.099, 31.132], ["Mo", 4.39, 8.022, 31.134], ["Mo", -0.73, 8.947, 31.134], ["Mo", 1.878, 9.87, 31.14], ["Mo", 4.482, 10.794, 31.145], ["Mo", -0.652, 11.716, 31.154], ["Mo", 1.94, 12.637, 31.162], ["Mo", 4.527, 13.563, 31.163], ["Mo", -0.621, 14.497, 31.16], ["Mo", 1.963, 15.433, 31.16]]}, "run_times": ["r²SCAN relaxation of a bulk crystal, in our DFT code, 3 runs (1 to 8 atoms): 5 to 35 s each on 8 vCPUs (AMD EPYC).", "r²SCAN relaxation of the bulk crystals on their common plane lattice, in our DFT code (2 atoms): 77 s on 16 vCPUs (AMD EPYC).", "search for the stack's forms with the learned potentials PET-MAD-XS and PET-MAD, 4 runs (372 to 374 atoms): 1,627 to 5,330 s each on 32 vCPUs (AMD EPYC, Intel Xeon).", "r²SCAN relaxation of the stack, in our DFT code, 7 runs (370 to 374 atoms): 3,275 to 7,279 s each on 32 vCPUs (Intel Xeon).", "r²SCAN single point of a strained bulk crystal, in our DFT code, 2 runs (1 to 8 atoms): 33 to 195 s each on 16 vCPUs (AMD EPYC, Intel Xeon).", "r²SCAN single point, in our DFT code, 5 runs (140 to 374 atoms): 60 to 372 s each on one H100.", "r²SCAN relaxation of one of the parted halves, in our DFT code, 3 runs (140 to 273 atoms): 16 to 48 s each on one H100.", "PBEsol relaxation of a bulk crystal, in our DFT code (8 atoms): 32 s on 16 vCPUs (AMD EPYC).", "PBEsol relaxation of a bulk crystal, in our DFT code (1 atoms): 5 s on 8 vCPUs (AMD EPYC).", "PBEsol single point, in our DFT code, 4 runs (140 to 372 atoms): 40 to 116 s each on one H100.", "RPBE relaxation of a bulk crystal, in our DFT code (8 atoms): 27 s on 16 vCPUs (AMD EPYC).", "RPBE relaxation of a bulk crystal, in our DFT code (1 atoms): 5 s on 8 vCPUs (AMD EPYC).", "RPBE single point, in our DFT code, 4 runs (140 to 372 atoms): 34 to 112 s each on one H100.", "r²SCAN relaxation of one of the parted halves, in our DFT code (100 atoms): 427 s on 16 vCPUs (Intel Xeon).", "r²SCAN single point, in our DFT code, in which at least one calculation stopped for want of memory: 1,073 s on 16 vCPUs (Intel Xeon).", "r²SCAN single point, in our DFT code (100 atoms): 2,432 s on 32 vCPUs (AMD EPYC 9755).", "PBEsol single point, in our DFT code, in which at least one calculation stopped for want of memory: 206 s on 16 vCPUs (AMD EPYC).", "PBEsol single point, in our DFT code (100 atoms): 566 s on 32 vCPUs (AMD EPYC).", "RPBE single point, in our DFT code, in which at least one calculation stopped for want of memory: 256 s on 16 vCPUs (Intel Xeon).", "RPBE single point, in our DFT code (100 atoms): 593 s on 32 vCPUs (AMD EPYC).", "PBEsol single point of a strained bulk crystal, in our DFT code (1 atoms): 56 s on 16 vCPUs (Intel Xeon).", "RPBE single point of a strained bulk crystal, in our DFT code (1 atoms): 53 s on 16 vCPUs (Intel Xeon).", "r²SCAN transmission in our DFT code, 2 runs (592 to 594 atoms): 707 to 755 s each on one H100.", "PBEsol transmission in our DFT code (592 atoms): 663 s on one H100.", "LAK transmission in our DFT code (592 atoms): 911 s on one H100."]}